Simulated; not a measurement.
{"formula": "Tl(IO3)3", "space_group": "R-3", "property": "one free layer's structure and bands, and the energy to peel it off the crystal", "method": {"name": "r²SCAN+rVV10, with HSE06 for the gap that is marked so", "program": "dft", "known_error": "In our tests its exfoliation energies lay within the wide scatter of measurements for three crystals and 35% under the one measurement for a fourth, the gaps of 11 monolayers were on average a fifth narrower than tunnelling spectra give on a substrate (which itself narrows them), and the ionisation energies of three dichalcogenides were within 0.15 eV of the usual values on a substrate, so that with the narrow gaps their affinities came out 0.4 to 0.6 eV too large, while wide-gap BN's ionisation energy was 1.5 eV too small. Those tests were all without HSE06."}, "notes": ["The layer's other figures leave out spin–orbit coupling.", "The shortest contact between the crystal's layers is O–O.", "The layer was relaxed with about 14 Å of vacuum between its images, keeping its symmetry, and wasn't tested for distortions or unstable vibrations. Its cell is converged to about 0.3% by its stress, with any steps made between relaxations in fixed cells.", "The space group and the ground state are the bulk crystal's, as are the sizes of the errors in the later notes, though their warnings about the method hold for the layer too.", "The remaining notes are on the crystal's structure and ground state.", "The gap in r²SCAN+rVV10 is typically 20 to 30% too narrow, by our tests."], "caution": "Some of these results are doubtful; see the notes after them.", "values": {"exfoliation_energy_meV_per_Å2": 37.3, "exfoliation_energy_meV_per_atom": 120, "layer_band_gap_eV": 3.05, "layer_gap_is_direct": null, "layer_least_direct_gap_eV": 3.14, "layer_least_direct_gap_at": "Γ", "layer_band_gap_hse06_eV": 3.95, "layer_band_gap_with_spin_orbit_eV": 3.04, "layer_ionisation_energy_eV": 7.19, "layer_electron_affinity_eV": 4.14, "layer_magnetic_order": "none", "layer_thickness_between_outermost_nuclei_Å": 3.23, "layer_strain_when_freed_percent": 0.5, "layer_spacing_in_the_crystal_Å": 4.72, "shortest_contact_between_layers_Å": 2.79}, "structure": {"free_layer": {"layer_group_in_its_standard_setting": "p-3", "cell": {"a": 9.875, "b": 9.875, "gamma": 120.0}, "columns": ["element", "x", "y", "height_Å"], "atoms": [["Tl", 0.6667, 0.3333, -0.324], ["Tl", 0.3333, 0.6667, 0.324], ["I", 0.007, 0.2973, -1.133], ["I", 0.2903, 0.993, -1.133], ["I", 0.7027, 0.7097, -1.133], ["I", 0.2973, 0.2903, 1.133], ["I", 0.7097, 0.007, 1.133], ["I", 0.993, 0.7027, 1.133], ["O", 0.4701, 0.169, -1.617], ["O", 0.6989, 0.5299, -1.617], ["O", 0.831, 0.3011, -1.617], ["O", 0.1369, 0.5066, -1.049], ["O", 0.3697, 0.863, -1.049], ["O", 0.4934, 0.6303, -1.049], ["O", 0.0327, 0.7585, -0.614], ["O", 0.2415, 0.2742, -0.614], ["O", 0.7258, 0.9673, -0.614], ["O", 0.2742, 0.0327, 0.614], ["O", 0.7585, 0.7258, 0.614], ["O", 0.9673, 0.2415, 0.614], ["O", 0.5066, 0.3697, 1.049], ["O", 0.6303, 0.1369, 1.049], ["O", 0.863, 0.4934, 1.049], ["O", 0.169, 0.6989, 1.617], ["O", 0.3011, 0.4701, 1.617], ["O", 0.5299, 0.831, 1.617]], "relaxed_in": "r²SCAN+rVV10"}, "bulk_crystal": {"cell": {"a": 9.829, "c": 14.155}, "sites": [["Tl", "6c", 0, 0, 0.1751], ["I", "18f", 0.0033, 0.2958, 0.5837], ["O", "18f", 0.0379, 0.1914, 0.2779], ["O", "18f", 0.0357, 0.7546, 0.5407], ["O", "18f", 0.0522, 0.2101, 0.9113]], "relaxed_in": "r²SCAN+rVV10", "starting_structure": "a calculated one from the Materials Project"}}, "ground_state": {"method": "r²SCAN+rVV10", "program": "dft", "energy_above_hull_meV_per_atom": 0, "magnetic_order": "none"}, "notes_on_the_results": {"notes": ["The layer's gap comes out indirect, with its valence top at K and its conduction bottom at Γ, but by under 0.1 eV, too little for the method to settle.", "In HSE06, by the DFT code, at the same positions and without spin–orbit coupling, the layer's gap is 3.95 eV, indirect by 0.10 eV. The crystal's gap in HSE06 is 3.57 eV.", "In the DFT code's r²SCAN+rVV10, the layer's gap is 3.04 eV with spin–orbit coupling and 3.05 eV without."]}, "run_times": {"this_property": ["r²SCAN+rVV10 single point, 9 runs (26 atoms, 54 k-points): 8 to 11 s each on 16 vCPUs (AMD EPYC), summing to 83 s.", "r²SCAN+rVV10 single point, 3 runs (26 atoms, 9 k-points, cell with vacuum): 14 to 29 s each on 4 vCPUs (AMD EPYC), summing to 60 s.", "r²SCAN+rVV10 relaxation in a fixed cell, 3 runs (26 atoms, 9 k-points, cell with vacuum): from 16 s (6 steps) to 21 s (9 steps) on 16 vCPUs (AMD EPYC), summing to 53 s.", "r²SCAN+rVV10 single point with band energies, 4 runs (26 atoms, 9 k-points, cell with vacuum): from 16 s (bands at 15 k-points) to 30 s (bands at 21 k-points) on 16 vCPUs (AMD EPYC), summing to 83 s.", "HSE06 single point with band energies (26 atoms, 4 k-points, bands at 2 k-points, cell with vacuum): 35 s on 32 vCPUs (AMD EPYC).", "HSE06 single point with band energies (26 atoms, 3×3×3 k-mesh, bands at 2 k-points): 42 s on 16 vCPUs (AMD EPYC).", "r²SCAN+rVV10+SOC single point with band energies (26 atoms, 9 k-points, bands at 10 k-points, cell with vacuum): 60 s on 16 vCPUs (AMD EPYC).", "Together these used 1.8 vCPU-hours."]}}